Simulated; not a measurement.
{"formula": "PtS2", "space_group": "P-3m1", "property": "the electronic and static permittivities, Born charges and optical vibrations at Γ", "method": {"name": "the dielectric response, starting from the crystal as relaxed in HSE06", "program": "our DFT code", "run_in": "HSE06", "as_run": ["Our DFT code calculated the response to a field and the vibrations at Γ by perturbation theory in HSE06, for the relaxed crystal."], "by_quantity": ["birefringence: HSE06, of the electrons alone, at long wavelengths; in size", "refractive index: HSE06, of the electrons alone, at long wavelengths"], "in_general": "Perturbation theory gives the electronic permittivity and, except in most magnets, the Born charges. Where it can't take the ground state's functional, another stands in. Harmonic vibrations give the ions' part. Against measurements, r²SCAN's electronic permittivity was typically 5% off (HSE06's 2%), at worst 31% high or 66% low, and the top frequency 3%. Across 120 crystals, r²SCAN's static permittivity was typically 4% off below 20, and 21% above. Our DFT code gives the electrons' response and force constants. A repeat uses VASP. Our own scripts take slopes where runs give only forces or Berry phases, impose symmetry and sum rules, find the modes, and apply Gonze and Lee's formulas."}, "notes": ["Our DFT code calculated the response to a field and the vibrations at Γ by perturbation theory in HSE06, for the relaxed crystal."], "caution": "Some of these results are doubtful; see the notes after them.", "structure": {"cell": {"a": 3.527, "c": 6.468}, "sites": [["Pt", "1a", 0, 0, 0], ["S", "2d", "1/3", "2/3", 0.1893]], "relaxed_in": "HSE06", "starting_structure": "a measured one from the Crystallography Open Database"}, "values": {"electronic_permittivity": 8.24, "static_permittivity": 9.0, "refractive_index": 2.87, "birefringence": 1.5, "lowest_optical_vibration_at_Γ_in_cm⁻¹": 321, "highest_vibration_at_Γ_without_the_longitudinal_shift_in_cm⁻¹": 347, "highest_vibration_at_Γ_with_the_longitudinal_shift_in_cm⁻¹": 350}, "notes_on_the_results": {"notes": ["Electronic permittivity ε∞, with the ions held: 10.77 in the plane of a and b and 3.17 along c, with a mean of 8.24. Well below the gap and above the vibrations, the mean gives a refractive index of 2.870, and the birefringence is 1.500, with the lower index for a field along c.", "Born charges in e, as means over directions: Pt +1.93 (principal values −0.03, +2.90 and +2.90), S −0.96 (principal values −1.45, −1.45 and +0.01).", "Static permittivity, with the ions free and the cell held: 11.9 in the plane of a and b and 3.17 along c, with a mean of 8.97. Of the 0.74 that the ions add to the mean, 0.74 comes from the vibration at 334 cm⁻¹ (kinetic energy 75% S and 25% Pt). The polar vibrations' mean frequency, weighted by what each adds and taken over inverse squares, is 334 cm⁻¹.", "Optical vibrations at Γ, without the longitudinal shift, in cm⁻¹: 321 (×2), 334* (×2), 347, 347*. Those marked * are infrared-active. The lowest one's kinetic energy is 100% S, and the highest one's 75% S and 25% Pt. With the field that a long polar wave brings, the highest frequency in any direction is 350 cm⁻¹."], "on_the_method": {"caveats": ["Its layers, chains or molecules are all but unbound in this functional, so its volume probably depends on where the relaxation stopped."]}}, "run_times": {"this_calculation": ["Our DFT code, HSE06 DFPT Γ-point phonons with their ground state (3 atoms, 243 k-points): 79 s on 16 vCPUs (Intel Xeon).", "Our DFT code, HSE06 single point (3 atoms, 75 k-points): 5 s on 16 vCPUs (AMD EPYC).", "Our DFT code, HSE06 DFPT permittivity and Born charges with their ground state (3 atoms, 75 k-points, 144-point k-mesh for the field's response in a reduced basis, 32-point k-mesh for the exact exchange in that response): 2.2 min on 16 vCPUs (AMD EPYC).", "Together these used 58 vCPU-minutes."]}}